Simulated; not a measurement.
{"series": "Ti adatoms on faces of Ta", "what_changes": "the face", "about": "These values are gathered from the members' own records, and the series may have further members that aren't given here. A pair of members is compared in the methods that have both. The methods disagree on it if two put it in opposite orders, each by more than any stated margin, and it's otherwise too close to tell if one is within that margin. Signs are counted likewise. A percentage is null where the mean size is within the margin. Agreement between methods doesn't show that they're right.", "quantities": [{"quantity": "barrier for hopping, in the easiest direction, in eV", "methods_and_checks": ["Plane-wave PAW in the DFT code. Sites and paths were searched on a learned potential that was corrected to each member's first method, and were converged in every semilocal one, while any hybrid's values are single points. A barrier for hopping is the highest saddle on the lowest route that was found from the adatom's lowest site to a copy of it, less that site's energy. On flat faces, mostly of metals, r²SCAN+rVV10's barriers have a median error of 26% against 87 measurements, which misses our mark of 20%."], "members": [{"member": "Ta(100)", "r²SCAN+rVV10": 0.723, "PBEsol": 0.496, "RPBE": 0.591}, {"member": "Ta(110)", "note": "Its own record lists a doubt.", "r²SCAN+rVV10": 0.188, "PBEsol": 0.294, "RPBE": 0.246}], "agreement": {"margin": 0.02, "all methods": {"on_each_member's_sign": {"agree": 2, "disagree": 0}, "on_each_pair's_order": {"agree": 1, "disagree": 0}}, "PBEsol against r²SCAN+rVV10": {"on_each_member's_sign": {"agree": 2, "disagree": 0}, "on_each_pair's_order": {"agree": 1, "disagree": 0}, "mean_difference": -0.0605, "mean_absolute_difference_as_percent_of_the_mean_size": 36.6, "mean_absolute_difference_in_changes_between_members_as_percent_of_their_mean_size": 62.2}, "RPBE against r²SCAN+rVV10": {"on_each_member's_sign": {"agree": 2, "disagree": 0}, "on_each_pair's_order": {"agree": 1, "disagree": 0}, "mean_difference": -0.037, "mean_absolute_difference_as_percent_of_the_mean_size": 20.9, "mean_absolute_difference_in_changes_between_members_as_percent_of_their_mean_size": 35.5}}}, {"quantity": "adsorption energy, in eV", "methods_and_checks": ["Plane-wave PAW in the DFT code. Sites and paths were searched on a learned potential that was corrected to each member's first method, and were converged in every semilocal one, while any hybrid's values are single points. An adsorption energy is from the clean slab and the free atom, and is negative where the atom binds. Against 26 measured adsorption energies of metal atoms, nearly all on metals, r²SCAN+rVV10's median error is 26% (0.53 eV; always guessing the measured median gives 15%), and it binds too strongly in 21. That misses our mark of 10%."], "members": [{"member": "Ta(100)", "r²SCAN+rVV10": -4.562, "PBEsol": -5.361, "RPBE": -4.386}, {"member": "Ta(110)", "note": "Its own record lists a doubt.", "r²SCAN+rVV10": -4.652, "PBEsol": -5.383, "RPBE": -4.456}], "agreement": {"margin": 0.02, "all methods": {"on_each_member's_sign": {"agree": 2, "disagree": 0}, "on_each_pair's_order": {"agree": 1, "disagree": 0}}, "PBEsol against r²SCAN+rVV10": {"on_each_member's_sign": {"agree": 2, "disagree": 0}, "on_each_pair's_order": {"agree": 1, "disagree": 0}, "mean_difference": -0.765, "mean_absolute_difference_as_percent_of_the_mean_size": 16.6, "mean_absolute_difference_in_changes_between_members_as_percent_of_their_mean_size": 75.6}, "RPBE against r²SCAN+rVV10": {"on_each_member's_sign": {"agree": 2, "disagree": 0}, "on_each_pair's_order": {"agree": 1, "disagree": 0}, "mean_difference": 0.186, "mean_absolute_difference_as_percent_of_the_mean_size": 4.0, "mean_absolute_difference_in_changes_between_members_as_percent_of_their_mean_size": 22.2}}}]}